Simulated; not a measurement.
{"formula": "PbGa2UCl8", "space_group": "P2/m", "property": "magnetic ground state among collinear orders", "method": {"name": "r²SCAN+rVV10", "program": "dft", "known_error": "On compounds of Ce, Yb and the actinides in our tests, it told rightly whether a magnet has a net moment or is an antiferromagnet in 29 of 41, and gave moments to 30 of 43 that have no magnetic order. Its competing phases and elements may have used any of our builds. Put on one zero, their energies agreed within 0.13 meV per atom in nine of ten, but about one magnetic run in fifty ended in another state."}, "notes": ["The moments are spins alone, and a site's is that within a sphere whose radius is about 0.4 of its atom's shortest bond.", "A label such as Cl2 counts that element's sites, in the structure's order.", "The values with spin–orbit coupling rest on a further run, with no atom moved and the spins started along c. All the others leave it out. A small change in an actinide's spin doesn't show that the coupling matters little.", "A partly filled 5f shell has several states in r²SCAN, and a calculation can end in one that is up to 0.1 eV per atom above the lowest, with another gap and another ranking of the magnetic orders. In our tests against measurement, r²SCAN bound uranium's fluorides and chlorides too strongly, by 0.06 to 0.24 eV per atom, and most at its highest valences.", "The moments on uranium are the spins alone, without the orbital moment, which opposes the spin and is usually as large or larger. The real moments on uranium, and their order, may be quite different, or they may vanish.", "r²SCAN puts the filled 5f levels of uranium too high and the empty ones too low, so the real gap may be much wider than r²SCAN's, as it was by 1.5 to 2 eV in our tests of three dioxides.", "With spin–orbit coupling a gap in r²SCAN+rVV10 is usually too narrow, so it needn't be nearer the real one than the gap without."], "caution": "Some of these results are doubtful; see the notes after them.", "values": {"magnetic_order": "ferromagnetic", "kind_of_order_is_decided_in_this_method": false, "net_moment_μB_per_formula_unit": 2.0, "magnetisation_T": 0.064, "site_moments_μB": {"U": 1.87, "Cl2": -0.04}, "with_spin_orbit": {"sizes_of_spin_moments_μB": {"U": 1.76}, "net_spin_moment_μB_per_formula_unit": 1.9}, "without_it_on_the_same_k_points": {"sizes_of_spin_moments_μB": {"U": 1.87}, "net_spin_moment_μB_per_formula_unit": 2.0}, "list_of_orders": [{"order": "spins opposed in none of the U–U pairs at 6.52 Å, none at 6.70 Å and all at 8.53 Å", "energy_meV_per_magnetic_atom": -72}, {"order": "spins opposed in all of the U–U pairs at 6.52 Å, none at 6.70 Å and all at 8.53 Å", "energy_meV_per_magnetic_atom": -0.2}, {"order": "spins opposed in all of the U–U pairs at 6.52 Å, all at 6.70 Å and all at 8.53 Å", "energy_meV_per_magnetic_atom": -0.1}, {"order": "spins opposed in all of the U–U pairs at 6.52 Å, all at 6.70 Å and none at 8.53 Å", "energy_meV_per_magnetic_atom": -0.1}, {"order": "parallel spins", "energy_meV_per_magnetic_atom": 0}]}, "structure": {"cell": {"a": 6.919, "b": 8.596, "c": 6.185, "beta": 94.67}, "sites": [["Pb", "1a", 0, 0, 0], ["Ga", "2l", 0.5, 0.2332, 0.5], ["U", "1b", 0, 0.5, 0], ["Cl", "2m", 0.2459, 0, 0.3937], ["Cl", "2n", 0.2061, 0.5, 0.3625], ["Cl", "4o", 0.2299, 0.2688, 0.8823]], "relaxed_in": "r²SCAN+rVV10", "starting_structure": "a calculated one from the Alexandria database"}, "ground_state": {"method": "r²SCAN+rVV10", "program": "dft", "energy_above_hull_meV_per_atom": 140}, "notes_on_the_results": {"notes": ["By their coarse meshes of k-points, the list's energies can be several meV off.", "The crystal's relaxation moved far from the starting structure.", "The magnetic order is undecided, since the lowest states are too close to rank with confidence. One of them has opposed spins and no net moment, and the values are for another.", "This is the lowest state found from 13 collinear starts. The list's distances and energies, per U, are from rougher runs with fewer k-points, on the structure to which parallel spins first relaxed. With the two compared states relaxed and with the full k-points, the best other state lies within 0.1 meV per U of it. The list leaves out further states, from 0.0 up.", "The rougher runs and the final ones disagree by far more than their k-points explain, so they probably reached different fillings of the orbitals. So the differences from parallel spins in the list aren't couplings of the spins, and the order is in doubt."]}}